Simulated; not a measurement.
{"film": "amorphous In–Zn oxide (In:Zn = 2:1)", "defect": "one added H", "series": "Added H atoms in amorphous In–Zn oxide (In:Zn = 2:1), from site to site", "method": "Plane-wave PAW DFT in our DFT code, at the one k-point (¼, ¼, ¼) and at the film's own fixed lattice. r²SCAN found the structures, with the middle of a smooth cutoff at 330 eV in the searches and then at 540 eV. HSE06, DD-PBE0 and HISS are single points at those structures, at 510 eV. DD-PBE0 has 1/ε∞ = 0.246 of exact exchange, by the film's calculated ε∞, and HISS is a double range-separated hybrid. An even number of electrons was relaxed without spin, and then tested for a lower magnetic state in r²SCAN, but in the hybrids only at saddles with a narrow gap. \"HSE06, relaxed\" is no single point, but has each structure converged again in HSE06. At each charge DFT relaxed starting structures about the site, and for a full shell that stayed there a learned potential proposed more. The lowest form at the site was taken, which needn't be the lowest in the cell. Where hops were searched, it then settled, step by step, into any lower minimum that it reaches with its electrons kept, either over less than 0.2 eV or, if that minimum is no hop away, by a way no higher than its lowest hop. Values are for the settled form unless they say otherwise. H was searched throughout one sphere, of radius 3.5 Å about an O, so its forms lie at different places. At +1 it's a hydroxyl. At −1 it was searched as H⁻ on metal, and separately as a hydroxyl beside two electrons that metals trap within 4.2 Å of the H, and a level takes the lower of those in each method unless it says otherwise. That second search mostly began by drawing two metals together as the O between them made way. It had no learned potential, hops or settling, so how fast its form arises is unknown, and charge 0 wasn't started from it. A formation energy has the Fermi level at the conduction edge, counts O from ½O₂ and H from ½H₂ at rest, and has Kumagai and Oba's correction for a charge's images. A level (q/q′) is the Fermi level at which those charges tie. Levels are counted from the same method's conduction edge in the perfect cell, with its atoms at rest, so a negative one is in the gap and a positive one in the band. That edge is at Γ, from a 2×2×2 mesh. Electrons that spread over more than a quarter of the atoms are the band's, and give no value. Atoms' shares and charges, lengths and harmonic wavenumbers are r²SCAN's. A free energy adds the ideal gas and three modes for each atom that comes or goes, and no other change in the film's vibrations or edges. To see whether the glass itself had relaxed, each full shell's form was undone, with any missing O put back in the best of up to 25 holes. A form one hop away wasn't, and may include such a gain. It's the end of one of the lowest few hops, and others may end lower. In, Ga and Zn count as bonded to O within 2.65, 2.35 and 2.5 Å, and to H within 2.45, 2.2 and 2.25. A bond to O is broken or made if it passes that by 0.15 Å on both sides. Coordinates are in Å from the O, the vacant site, the H or the middle of two H.", "film's_making": "The film is modelled by 8 cubic, periodic and stoichiometric cells of 168 atoms, with no surface and no hydrogen of their own. A learned potential cooled each from a melt, at 30 K/ps from 1,900 to 700 K, at no pressure. Most compositions were cooled more slowly, but those like this one then tend to crystallise. r²SCAN relaxed the cells to zero pressure, though a cube keeps a shear stress of about 1 GPa, and aged them: it put a vacancy (neutral, and +2) or a proton at each O, or a hydride beside each metal atom, relaxed, undid that and relaxed again, and kept any form that was over 0.04 eV lower with no O–O or metal–metal bond. A wider search can still find lower ones. A sputtered or ALD film isn't made so, and its structure may differ.", "known_errors": "At 34 sites r²SCAN's search was repeated with twice the effort and another seed. Of their 60 forms, 49 kept their energy within 0.05 eV. Seven came out lower, by up to 0.4 eV (about 30% of r²SCAN's gap), and four higher, by up to 0.75. Forms in five compositions were relaxed again in cells eight times as large, in r²SCAN at the lower cutoff and with no new search. Some bare vacancies then gave their electrons to the band, and fell by 0.4 to 1.5 eV (30% of r²SCAN's gap or more), so the small cell can hold forms that a film wouldn't. They were all three neutral ones whose filled level lay within 0.3 eV of the conduction edge, three of 13 from there to 0.7, and seven of nine at +1 within 0.6, but none of 13 deeper forms. With electrons kept at the defect, 39 levels moved by 0.05 eV (root mean square; 4% of that gap), and 81 formation energies by 0.06, but 20 others, in which more than five atoms move over 0.5 Å, by 0.18 (15%). At the same structures, 16 r²SCAN levels differed in VASP by 0.04 eV, and 40 formation energies by 0.07 (root mean squares; 3 and 5% of the gap). From each method's conduction edge, 29 levels lay on average 0.57 eV higher in r²SCAN than in the RPA with G₀W₀'s edge, and 0.40 higher in HSE06 (19 and 14% of G₀W₀'s gap). DD-PBE0's and HISS's differed from the RPA's by 2 and 5% of it (root mean squares), though their gaps are 17% wider. Those tests were made before the hydroxyl was searched at −1. With about twice the starts its energy stayed within 0.05 eV at 17 of 24 sites, fell at six, by up to 0.3 eV (about 25% of r²SCAN's gap), and rose at one, by 0.4. A site then also starts from the whole cell's other minima, which lowered about one in eight, by a median of 0.3 eV and up to 1.2. Others may be missed by as much. In cells eight times as large, 20 forms with two electrons trapped beside one H were relaxed again too. Five of the nine whose filled level lay over r²SCAN's conduction edge or within 0.3 eV of it gave them to the band, but none of 11 deeper ones. With their electrons kept, their levels moved by 0.05 eV (root mean square; 3% of r²SCAN's gap). With the hydroxyl, 13 r²SCAN levels differed in VASP by 0.02 eV (2% of the gap), and 11 lay on average 0.57 eV over the RPA's, HSE06's 0.36 over, DD-PBE0's 0.04 under and HISS's 0.06 over (19, 12, 1 and 2% of G₀W₀'s gap). The correction for images puts its whole charge at the H, which by a model of two point charges lowers its level by about 0.02 eV.", "lab_check": "We found no measured thermodynamic level or formation energy of this defect in an amorphous film, so those and their trends with composition are unchecked. r²SCAN and HSE06 make H a shallow donor in crystalline ZnO, In₂O₃ and β-Ga₂O₃, as H or muonium is observed to be, while DD-PBE0 and HISS put its (+1/−1) level 0.3 eV under β-Ga₂O₃'s conduction edge. In dense amorphous InGaZnO₄ each method makes the lowest H⁺ stabler than the lowest H⁻ up to the conduction edge, in all eight cells, and in HSE06 no neutral atom was stable at any of 58 sites, as measured carriers and muons imply. A hydroxyl beside two trapped electrons, which was searched after that check, is stabler than the cell's lowest H⁺ at the edge in one of them in DD-PBE0 and HISS, and in none in r²SCAN or HSE06. With no bar set, H⁻'s filled level there (at the 50 or so sites where it stood out from the valence band) was on average 27% shallower in HSE06 than a measured state that grows with H but may be OH's, and 3 to 6% deeper in HISS and DD-PBE0. Five of hydrogen's harmonic wavenumbers in crystalline ZnO and In₂O₃ were 5.3% from measured ones in r²SCAN (root mean square, with the stretches' anharmonicity taken out), which just misses our bar of 5%. HSE06's gap of amorphous InGaZnO₄ is 21% under measured ones, and DD-PBE0's and HISS's are 8 to 9% over.", "cell": {"atoms": "In48 Zn24 O96", "side_Å": 13.0, "film's_density_g/cm³": 6.48}, "site": "cell 2, site 128, an O that was chosen at random, apart from its cell's others", "cell's_gap_eV": {"r²SCAN": 0.71}, "calculated_static_permittivity_in_the_correction": 14.2, "charges": [{"charge": "+1", "starting_structures": "53, of which 14 went to another place or bonding", "hydrogen_is": "a hydroxyl", "hydrogen": [{"nearest_O_Å": 0.982, "next_O_Å": 1.8, "between_those_O_Å": 2.74, "nearest_O's_metals": "Zn at 2.02 Å (4 O), Zn at 2.13 Å (5 O), In at 2.24 Å (6 O)", "Bader_charge_e": 0.59}], "from_the_chosen_site_Å": 3.12, "film's_change": {"furthest_move": "O by 0.67 Å", "move_over_0.5_Å": "1 O and 1 In", "bonds_made": "2 In–O"}, "atoms_within_3.5_Å_xyz": "H 0.00 0.00 0.00; O -0.64 0.11 0.74; O 0.78 -0.63 -1.49; Zn -1.35 -1.78 0.61; In 2.52 -0.31 -0.37; In -1.95 1.71 -0.12; Zn 0.37 0.42 2.58; O 1.98 1.83 -0.42; O 1.98 -0.74 1.75; In 0.19 0.84 -2.78; O -0.68 2.38 -1.70; O -2.83 0.30 -1.42; O -1.37 -2.67 -1.20; In 0.67 -2.79 -1.79; O -0.26 -3.02 1.67", "H's_wavenumbers_cm⁻¹": [3384, 1054, 892], "formation_energy_eV": {"r²SCAN": -1.38}, "of_which_the_images'_correction_in_r²SCAN_eV": 0.07}, {"charge": "0", "searched_without": "any start from the hydroxyl beside trapped electrons, which with one electron may be a form too, and the lowest", "starting_structures": "2, of which 1 trapped their charge elsewhere in the film and 1 gave electrons to the conduction band", "no_form": "r²SCAN found none here, and the hybrids weren't tried."}, {"charge": "−1", "searched_as": "H⁻ on metal", "starting_structures": "45, of which 7 went to another place or bonding and 17 gave electrons to the conduction band", "hydrogen_is": "H on metal", "hydrogen": [{"nearest_O_Å": 2.4, "its_metals": "In at 1.75 Å (4 O), In at 1.92 Å (5 O)", "Bader_charge_e": -0.4}], "from_the_chosen_site_Å": 3.44, "film's_change": {"furthest_move": "O by 1.22 Å", "move_over_0.5_Å": "1 O", "bonds_broken": "1 In–O", "bonds_made": "1 In–O"}, "atoms_within_3.5_Å_xyz": "H 0.00 0.00 0.00; In -1.24 1.22 -0.20; In 1.72 -0.38 0.78; O 0.12 -0.95 2.20; O 2.07 -0.29 -1.37; O -1.33 -0.68 -2.17; O -2.65 -0.21 0.49; O 0.09 2.32 -1.53; O 1.99 1.81 0.81; Zn 1.00 0.93 -2.59; In -1.79 -1.80 1.67; O 2.11 -2.53 0.51; Zn -0.07 0.72 3.33; O -1.63 2.84 1.10", "H's_wavenumbers_cm⁻¹": [1822, 738, 669], "formation_energy_eV": {"r²SCAN": 1.94}, "of_which_the_images'_correction_in_r²SCAN_eV": 0.09, "to_add_for_a_free_energy_eV": {"for its H, against 0.05 bar of H₂": {"100 °C": 0.31, "250 °C": 0.43}}}, {"charge": "−1", "searched_as": "a hydroxyl beside two trapped electrons", "starting_structures": "99, of which 74 gave electrons to the conduction band, 13 went to another place or bonding and 2 trapped their charge elsewhere in the film. The structure given was relaxed from a minimum of another search in this cell", "hydrogen_is": "a hydroxyl", "hydrogen": [{"nearest_O_Å": 0.98, "next_O_Å": 1.89, "between_those_O_Å": 2.82, "nearest_O's_metals": "Zn at 1.98 Å (4 O), Zn at 2.15 Å (5 O), In at 2.29 Å (5 O)", "Bader_charge_e": 0.6}], "trapped_electrons": {"of_the_highest_filled_level": "In with 4 O has 21% (and gains 0.66 e), In with 5 O has 13% (and gains 0.34 e)", "closest_of_those_metals": "In–In at 2.82 Å, against 3.24 in the perfect film"}, "from_the_chosen_site_Å": 3.14, "film's_change": {"furthest_move": "O by 2.91 Å", "move_over_0.5_Å": "3 O, 3 In and 2 Zn", "bonds_broken": "4 In–O and 2 Zn–O", "bonds_made": "6 In–O and 2 Zn–O"}, "H's_wavenumbers_cm⁻¹": [3446, 1033, 852], "trapped_electrons'_Kohn–Sham_level_eV": {"r²SCAN": 0.12}, "formation_energy_eV": {"r²SCAN": 1.72}, "of_which_the_images'_correction_in_r²SCAN_eV": 0.11, "relaxed_at_+1,_in_r²SCAN_at_the_lower_cutoff": {"over_the_form_given_at_+1_eV": 2.06, "film's_furthest_atom_from_its_first_place_Å": 2.87}}], "level_(+1/−1)_from_the_conduction_edge_eV": {"r²SCAN": 1.55}, "that_level_with_each_form_at_−1_eV": {"searched as H⁻ on metal": {"r²SCAN": 1.66}, "searched as a hydroxyl beside two trapped electrons": {"r²SCAN": 1.55}}, "stable_charge_at_the_conduction_edge,_before_any_hop": {"r²SCAN": "+1"}, "those_methods_agree_on_it": true, "repeats": [{"method": "Exact exchange with RPA correlation in our DFT code, on r²SCAN's orbitals, with a screening cutoff of 200 eV and at the same k-point and structures. The program warns of so coarse a mesh, but in one InGaZnO₄ cell a 2×2×2 one moved a level and two barriers by under 0.01 eV (about 1% of a barrier). The gap and the edge are G₀W₀'s, on r²SCAN, with a 2×2×2 mesh and a screening cutoff of 100 eV, and the images' correction is r²SCAN's.", "cell's_gap_eV": 2.13, "level_(+1/−1)_with_the_first_form_at_−1,_from_the_conduction_edge_eV": 1.23}], "notes": ["HSE06's relaxation of the perfect film moved an atom by 0.8 Å, so its formation energies may include a change of the film's own.", "In the second form at −1, in r²SCAN, the highest filled level lies over the conduction edge or within 0.3 eV of it, so in a larger cell the band may take its electrons.", "In the second form at −1, the film doesn't go back once the defect is undone, but in r²SCAN stays 2.20 eV over where it began."], "note_on_the_runs": "A run of rough relaxations has up to four, with the time of all and the steps of the longest.", "run_times": ["rough r²SCAN relaxations of a search, in our DFT code, 57 runs (168 to 169 atoms): 47 to 2,281 s each on 4 vCPUs (AMD EPYC, Intel Xeon).", "relaxations with a learned potential, and not DFT, 2 runs (169 atoms): 7 to 8 s each on one shared H100.", "r²SCAN relaxation and single point, in our DFT code, 6 runs (168 to 169 atoms): 152 to 225 s each on 8 vCPUs (AMD EPYC).", "single points in HSE06, DD-PBE0, HISS, with the search for lower states, in our DFT code, 3 runs (168 to 169 atoms): 39 to 50 s each on one H200.", "HSE06 relaxation and single point, in our DFT code, 3 runs (168 to 169 atoms): 24 to 26 s each on one H200.", "r²SCAN force constants by finite differences, in our DFT code, 3 runs (169 atoms): 202 to 322 s each on 8 vCPUs (AMD EPYC).", "rough r²SCAN relaxations of a search, in our DFT code, 2 runs (169 atoms): 71 to 163 s each on 8 vCPUs (AMD EPYC).", "the molecule H₂ in each method, in our DFT code (2 atoms): 141 s on 8 vCPUs (AMD EPYC).", "single points in HSE06, DD-PBE0, HISS, with the search for lower states, in our DFT code (169 atoms): 70 s on one H100.", "HSE06 relaxation and single point, in our DFT code (169 atoms): 29 s on one H100.", "single point with r²SCAN, then GW, in our DFT code (168 atoms): 48 s on one H200.", "single point with r²SCAN, then the RPA, in our DFT code, 2 runs (169 atoms): 95 to 96 s each on one H200.", "single points in r²SCAN, HSE06, DD-PBE0, HISS, with the search for lower states, in our DFT code (168 atoms): 145 s on one H200.", "single points in HSE06, with the search for lower states, in our DFT code (168 atoms): 40 s on one H200."]}